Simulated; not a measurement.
{"formula": "Ta2W3Mo", "space_group": "Cmmm", "property": "optical response and colour of a metal", "method": {"name": "r²SCAN", "program": "dft", "known_error": "In our tests on 21 metals, its reflectance near 633 nm missed the measured one by 4 percentage points in the median, but by 19 to 28 in copper, TiN and AuAl₂, and in an earlier test by 38 in VN."}, "notes": ["The spectrum is that of independent particles, without local fields or spin–orbit coupling. The free electrons' damping isn't calculated, but taken as 0.1 eV. The transitions between bands are smeared by 0.1 eV, and their lifetimes, which would smooth peaks and dips, are left out.", "A reflectance is a flat surface's at normal incidence, and the colour is that of its mirror reflection in daylight. They and ε are means over polarisations. The film is free-standing and has that mean ε, and the sunlight is AM1.5G. The sphere is far smaller than the wavelength, and a value for a range is a mean over photon energy.", "The lowest plasmon is taken as the first energy at which ε₁ rises through zero with an ε₂ under 2, or under 5 if that zero is sharp."], "values": {"unscreened_plasma_energy_of_free_electrons_eV": 6.9, "least_unscreened_plasma_energy_over_polarisations_eV": 6.66, "polarisation_of_plasmon_and_onset": "none, as they are those of the mean ε", "lowest_plasmon_eV": null, "interband_onset_eV": null, "reflectance_percent": {"450 nm": 53, "550 nm": 53, "633 nm": 59, "650 nm": 61}, "permittivity_at_633_nm": {"ε1": -4.8, "ε2": 22}, "interband_ε2": {"0.5 eV": 43, "0.75 eV": 33, "1 eV": 28, "1.25 eV": 30, "1.5 eV": 29, "2 eV": 20, "3 eV": 19, "5 eV": 22}, "plasmonic_quality_−ε1/ε2_at_633_nm": 0.22, "colour_CIELAB": {"L*": 78, "a*": 3, "b*": 1, "C*": 3}, "sunlight_absorbed_by_an_opaque_piece_percent": 36, "daylight_through_a_10_nm_film_percent": 21, "width_of_hyperbolic_range_eV": 0.0, "absorption_of_a_small_sphere_in_water_um2_per_um3": {"400 to 700 nm": 12, "700 to 1350 nm": 4.3}, "mean_interband_ε2_from_800_to_2500_nm": 32}, "structure": {"cell": {"a": 4.524, "b": 13.571, "c": 6.42}, "sites": [["Ta", "2a", 0, 0, 0], ["Ta", "2d", 0, 0, 0.5], ["Ta", "4i", 0, 0.3331, 0], ["W", "4l", 0, 0.5, 0.253], ["W", "8n", 0, 0.168, 0.2547], ["Mo", "4j", 0, 0.3334, 0.5]], "relaxed_in": "r²SCAN", "starting_structure": "a calculated one from the Alexandria database"}, "ground_state": {"method": "r²SCAN", "program": "dft", "energy_above_hull_meV_per_atom": 40, "magnetic_order": "none"}, "notes_on_the_results": {"notes": ["The free electrons' plasma energy is 6.90 eV (6.9 along a, 6.7 along b and 7.1 along c). The mean ε₁ first rises through zero at 2.15 eV, but with an ε₂ of 20 that is too damped to count as a plasmon. The mean ε has no plasmon up to 24 eV.", "Up to 8 eV, the mean ε₂ of the transitions between bands has a local peak of 23 at 5.2 eV. It is already over 1 at 0.3 eV, the lowest energy that is looked at, so no onset is given.", "At 633 nm, depending on the polarisation, it reflects 60% along a, 60% along b and 58% along c, a contrast of 3 points by the unrounded values.", "The absorption of a small sphere of it in water has no strong, clear peak between 0.5 and 5 eV. The sphere's plasmon needs ε₁ near −3.5 and a small ε₂.", "From 5.05 eV to 5.14 eV, ε₁ is negative for one polarisation and positive for another. But to count as hyperbolic it has to be larger in size than ε₂ in both, and no such range is 0.05 eV wide. Within that stretch it comes nearest at 5.09 eV, where ε is −0.73 + 23i along a, −0.93 + 23i along b and 0.91 + 22i along c."]}, "run_times": {"this_property": ["r²SCAN single point with independent-particle optics (12 atoms, 320 k-points, 80-point k-mesh for the optics, 203 bands, k·p interpolation between the k-points): 2.5 min on 4 vCPUs (AMD EPYC)."]}}